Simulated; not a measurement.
{"formula": "LiFeSi2O6", "space_group": "C2/c", "property": "lattice thermal conductivity", "of": {"temperature_K": 300}, "method": {"name": "harmonic phonons by finite displacements in r²SCAN+U", "program": "Our DFT code for the forces and phonopy 4.13 for the interpolation, with our own scripts for the force constants and sums", "known_error": "In our tests of r²SCAN, 11 of 136 crystals with a measured structure had an imaginary mode, and in 7 crystals whose lowest mode was at 20i to 73i cm⁻¹, VASP's lay within 9 cm⁻¹ of it."}, "notes": ["Wavevectors q are in the reciprocal axes of the conventional cell.", "The remaining notes are on the crystal's structure and ground state.", "In our tests on oxides, the gap in r²SCAN with a U missed measured ones by 0.5 eV on average, and was about as often too wide as too narrow.", "r²SCAN+U can choose the wrong magnetic order, or give one to a crystal that really has none."], "structure": {"cell": {"a": 9.673, "b": 8.712, "c": 5.302, "beta": 110.26}, "sites": [["Li", "4e", 0, 0.2488, 0.25], ["Fe", "4e", 0, 0.6025, 0.25], ["Si", "8f", 0.2025, 0.0894, 0.7336], ["O", "8f", 0.1169, 0.4145, 0.1498], ["O", "8f", 0.1316, 0.2575, 0.666], ["O", "8f", 0.1441, -0.0044, 0.4506]], "relaxed_in": "r²SCAN+U (U = 2.5 eV on Fe)", "starting_structure": "a measured one from the Crystallography Open Database"}, "values": {"conductivity_W_per_m_K": null}, "ground_state": {"method": "r²SCAN+U", "program": "our DFT code", "energy_above_hull_meV_per_atom": 0, "magnetic_order": "antiferromagnetic"}, "notes_on_the_results": {"notes": ["No conductivity was calculated, since the Boltzmann equation needs every phonon to be real.", "There are imaginary modes at 1 of the 6 wavevectors that were calculated. The lowest calculated mode is 46i cm⁻¹ at the zone-boundary point q = (1, 0, 0). It has 84% of its kinetic energy on O. O moves furthest. So the crystal would distort at 0 K, unless zero-point motion prevents it. Heat can make such a structure stable, which harmonic phonons can't show."]}, "run_times": {"this_property": ["Our DFT code, r²SCAN+U single point, 139 runs (spin-polarised): from 27 s (40 atoms, 48 k-points) to 2.0 min (80 atoms, 24 k-points) on 16 vCPUs (AMD EPYC), summing to 2.2 h.", "Our DFT code, PBEsol+U single point (40 atoms, 24 k-points, spin-polarised): 26 s on 4 vCPUs (AMD EPYC).", "Our DFT code, PBEsol+U single point (40 atoms, 96 k-points, spin-polarised): 19 s on 16 vCPUs (AMD EPYC).", "Our DFT code, PBEsol+U relaxation (40 atoms, 24 k-points, spin-polarised, 6 steps): 17 s on 16 vCPUs (AMD EPYC).", "Our DFT code, PBEsol+U single point with band energies, 2 runs (40 atoms, 96 k-points, spin-polarised): 37 s (bands at 52 k-points) and 49 s (bands at 67 k-points) on 16 vCPUs (AMD EPYC).", "Our DFT code, PBEsol+U DFPT permittivity and Born charges with their ground state (40 atoms, 45 k-points, further k-points of its own for the field's response, spin-polarised): 47 s on 16 vCPUs (AMD EPYC).", "phonopy, phonon spectrum and thermal properties from given force constants (20 atoms): 7 s on 4 vCPUs (AMD EPYC).", "phonopy, phonon density of states from given force constants (20 atoms): 4 s on 4 vCPUs (AMD EPYC).", "Together these used 36 vCPU-hours."]}}